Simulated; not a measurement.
{"formula": "Nb2Mn3Fe", "space_group": "C2", "property": "altermagnetism and spin splitting", "method": {"name": "r²SCAN", "program": "dft", "known_error": "Its classing of a given order agreed with a second analysis for all 137 antiferromagnets in our tests, so it is as sure as the calculated order and structure."}, "notes": ["The remaining notes are on the crystal's structure and ground state.", "r²SCAN puts the magnetic metals Cr, Fe and Co too low in energy beside many of their compounds, so one that has been made can seem unstable, most of all where that element is among its competing phases.", "A non-collinear magnetic order, of which none was calculated, may be lower.", "r²SCAN can give a metal moments that are too large, or that the real one lacks, and can choose the wrong order."], "values": {"is_altermagnet": false, "largest_spin_moment_within_a_sphere_μB": 2.83}, "structure": {"cell": {"a": 8.569, "b": 4.903, "c": 4.966, "beta": 125.12}, "sites": [["Nb", "4c", 0.1272, 0, 0.8774], ["Mn", "2a", 0, 0.5184, 0], ["Mn", "4c", 0.2444, 0.2894, 0.4946], ["Fe", "2b", 0, 0.5307, 0.5]], "relaxed_in": "r²SCAN", "starting_structure": "a calculated one from the Alexandria database"}, "ground_state": {"method": "r²SCAN", "program": "dft", "energy_above_hull_meV_per_atom": 44, "magnetic_order": "antiferromagnetic"}, "notes_on_the_results": {"notes": ["In the calculated order, spins are opposed in all of the Mn1–Mn2 pairs at 2.40 Å and in all of the Fe–Mn2 pairs at 2.42 Å. An element's sites are numbered as they come in the structure. The real crystal's pattern can be another.", "It isn't an altermagnet, since a translation takes one spin's atoms to the other's, which makes the two spins' bands the same at every k-point. None of the orders that were searched is one.", "The remaining notes are on the crystal's structure and ground state.", "The crystal's relaxation began in space group R-3m with 6 atoms in the primitive cell, and didn't keep that symmetry.", "Another structure of this formula, one from OQMD in space group P6_3/mmc, lies 10 meV per atom below the crystal.", "Against the structure on which the magnetic orders were first compared, the lowest one's relaxation shifts atoms by up to 0.11 Å."]}}